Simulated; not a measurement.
{"formula": "C11H9NO2", "space_group": "P-1", "property": "electric field gradients and quadrupole couplings", "method": {"name": "r²SCAN+rVV10", "program": "dft", "known_error": "In our tests on 74 crystals, 83 quadrupole couplings of various elements lay typically 10% from the measured ones, and within 25% four times in five, though small ones can be far off."}, "notes": ["The gradients are for atoms at rest. Vzz is the tensor's principal value of largest size. A coupling is the size of eQVzz/h, for the isotope's tabulated quadrupole moment Q (Stone, IAEA, INDC(NDS)-0833, 2021). A site's number counts its element's sites in the structure's order.", "Our tests had no ²H, and no ¹⁴N in a molecule. Where water or a CH₃, NH₃ or NH₄ group turns, a measured coupling is an average, and can be far smaller."], "caution": "Some of these results are doubtful; see the notes after them.", "values": {"sites": {"C1": {"Vzz_1e21_V_per_m2": 3.15, "asymmetry": 0.14}, "C2": {"Vzz_1e21_V_per_m2": 3.21, "asymmetry": 0.04}, "C3": {"Vzz_1e21_V_per_m2": -3.52, "asymmetry": 0.48}, "C4": {"Vzz_1e21_V_per_m2": 3.09, "asymmetry": 0.05}, "C5": {"Vzz_1e21_V_per_m2": 3.12, "asymmetry": 0.18}, "C6": {"Vzz_1e21_V_per_m2": 3.16, "asymmetry": 0.85}, "C7": {"Vzz_1e21_V_per_m2": 2.97, "asymmetry": 0.44}, "C8": {"Vzz_1e21_V_per_m2": 2.95, "asymmetry": 0.23}, "C9": {"Vzz_1e21_V_per_m2": 1.02, "asymmetry": 0.78}, "C10": {"Vzz_1e21_V_per_m2": 3.14, "asymmetry": 0.17}, "C11": {"Vzz_1e21_V_per_m2": 2.63, "asymmetry": 0.43}, "H1": {"Vzz_1e21_V_per_m2": 2.76, "asymmetry": 0.07, "isotope": "2H", "quadrupole_coupling_size_MHz": 0.191, "highest_NQR_line_MHz": 0.147}, "H2": {"Vzz_1e21_V_per_m2": 2.93, "asymmetry": 0.06, "isotope": "2H", "quadrupole_coupling_size_MHz": 0.202, "highest_NQR_line_MHz": 0.155}, "H3": {"Vzz_1e21_V_per_m2": 2.78, "asymmetry": 0.06, "isotope": "2H", "quadrupole_coupling_size_MHz": 0.192, "highest_NQR_line_MHz": 0.147}, "H4": {"Vzz_1e21_V_per_m2": 2.85, "asymmetry": 0.06, "isotope": "2H", "quadrupole_coupling_size_MHz": 0.197, "highest_NQR_line_MHz": 0.151}, "H5": {"Vzz_1e21_V_per_m2": 2.77, "asymmetry": 0.08, "isotope": "2H", "quadrupole_coupling_size_MHz": 0.192, "highest_NQR_line_MHz": 0.148}, "H6": {"Vzz_1e21_V_per_m2": 2.69, "asymmetry": 0.04, "isotope": "2H", "quadrupole_coupling_size_MHz": 0.186, "highest_NQR_line_MHz": 0.141}, "H7": {"Vzz_1e21_V_per_m2": 2.73, "asymmetry": 0.03, "isotope": "2H", "quadrupole_coupling_size_MHz": 0.188, "highest_NQR_line_MHz": 0.143}, "H8": {"Vzz_1e21_V_per_m2": 2.77, "asymmetry": 0.03, "isotope": "2H", "quadrupole_coupling_size_MHz": 0.191, "highest_NQR_line_MHz": 0.145}, "H9": {"Vzz_1e21_V_per_m2": 2.73, "asymmetry": 0.07, "isotope": "2H", "quadrupole_coupling_size_MHz": 0.189, "highest_NQR_line_MHz": 0.145}, "O1": {"Vzz_1e21_V_per_m2": 12.8, "asymmetry": 0.37, "isotope": "17O", "quadrupole_coupling_size_MHz": 7.95, "highest_NQR_line_MHz": 2.32}, "O2": {"Vzz_1e21_V_per_m2": -14.1, "asymmetry": 0.08, "isotope": "17O", "quadrupole_coupling_size_MHz": 8.76, "highest_NQR_line_MHz": 2.62}, "N": {"Vzz_1e21_V_per_m2": -9.08, "asymmetry": 0.28, "Vzz_axis": "at 48° to its shortest bond (to C)", "isotope": "14N", "quadrupole_coupling_size_MHz": 4.49, "highest_NQR_line_MHz": 3.68}}}, "structure": {"cell": {"a": 5.803, "b": 7.298, "c": 10.466, "alpha": 100.73, "beta": 97.68, "gamma": 100.92}, "sites": [["C", "2i", -0.0333, 0.1206, 0.1697], ["C", "2i", -0.0175, 0.0729, 0.293], ["C", "2i", 0.0726, 0.6414, 0.245], ["C", "2i", 0.1646, 0.2279, 0.1353], ["C", "2i", 0.1938, 0.1342, 0.383], ["C", "2i", 0.3178, 0.6962, 0.4353], ["C", "2i", 0.32, 0.7258, 0.2355], ["C", "2i", 0.3758, 0.6902, 0.5637], ["C", "2i", 0.3944, 0.7648, 0.1123], ["C", "2i", 0.3783, 0.2865, 0.2241], ["C", "2i", 0.3961, 0.2421, 0.3499], ["H", "2i", 0.1717, 1.0128, 0.6814], ["H", "2i", 0.2, 0.926, 0.8994], ["H", "2i", 0.151, 0.2672, 0.04], ["H", "2i", 0.2059, 0.0989, 0.4793], ["H", "2i", 0.2303, 0.6225, 0.6059], ["H", "2i", 0.2827, 0.6619, 0.027], ["H", "2i", 0.3723, 0.9078, 0.1027], ["H", "2i", 0.419, 0.241, 0.8859], ["H", "2i", 0.466, 0.6296, 0.8016], ["O", "2i", 0.0816, 0.6249, 0.3736], ["O", "2i", 0.1087, 0.4081, 0.8361], ["N", "2i", 0.4576, 0.7571, 0.3497]], "relaxed_in": "r²SCAN+rVV10", "starting_structure": "a measured one from the Crystallography Open Database"}, "ground_state": {"method": "r²SCAN+rVV10", "program": "dft", "energy_above_hull_meV_per_atom": 225, "magnetic_order": "none"}, "notes_on_the_results": {"notes": ["By Löwdin's projections, N's p orbital along the axis of Vzz holds 1.59 electrons, and the two across it 1.14 each on average. These counts move charge from anions to cations, so they compare only between sites with like neighbours, and to about 0.03 electron. In our tests such counts followed large changes of a gradient, but not always those of about 10%.", "Where the asymmetry is near 1, Vzz's sign and axis say little.", "The remaining notes are on the crystal's structure and ground state.", "Its volume ends 7% smaller than in the measured structure from which it began. The calculation leaves out thermal and zero-point expansion.", "In our tests on crystals of molecules, so narrow a gap in r²SCAN+rVV10 was typically 25 to 40% narrower than HSE06's, which may itself be too narrow."]}, "run_times": {"this_property": ["r²SCAN+rVV10 single point with electric field gradients (46 atoms, 105 k-points): 18 s on 16 vCPUs (AMD EPYC).", "r²SCAN+rVV10 single point (46 atoms, 105 k-points): 27 s on 16 vCPUs (AMD EPYC).", "Together these used 12 vCPU-minutes."]}}